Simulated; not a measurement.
{"formula": "HgH2F5", "space_group": "P1", "property": "magnetic ordering temperature, exchange couplings and magnons", "method": {"name": "r²SCAN linear response, with a classical Monte Carlo", "program": "The DFT code and UppASD 6.0.2", "known_error": "Our tests had too few crystals with such spins to give its error."}, "notes": ["These values belong to the calculated collinear order, which may well not be the real one, and another order would have others.", "The spins are turned slightly, with all the electrons free to relax, and the energy is mapped on E = −Σ J e·e over pairs of unit vectors, so a positive J favours parallel spins.", "The response is on a k-mesh of 160 points, with 172 empty bands and a smearing of 0.05 eV.", "The Curie–Weiss temperature is much rougher than an ordering temperature, and can have the wrong sign where couplings compete.", "An element's sites are numbered as they come in the structure.", "The values leave out spin–orbit coupling.", "The remaining notes are on the crystal's structure and ground state.", "r²SCAN+rVV10 can choose the wrong magnetic order, or give one to a crystal that really has none."], "caution": "Some of these results are doubtful; see the notes after them.", "values": {"neel_temperature_K": null}, "structure": {"cell": {"a": 4.906, "b": 5.049, "c": 5.038, "alpha": 70.43, "beta": 60.39, "gamma": 60.02}, "sites": [["Hg", "1a", 0, 0, 0], ["H", "1a", -0.003, 0.5063, 0.5009], ["H", "1a", 0.6061, 0.6741, 0.1182], ["F", "1a", 0.1106, 0.2327, 0.5512], ["F", "1a", 0.2893, 0.5958, 0.8305], ["F", "1a", 0.5233, 0.9036, 0.0519], ["F", "1a", 0.6977, 0.3819, 0.2241], ["F", "1a", 0.8908, 0.7573, 0.4589]], "relaxed_in": "r²SCAN+rVV10", "starting_structure": "a calculated one from the Alexandria database"}, "ground_state": {"method": "r²SCAN+rVV10", "program": "dft", "energy_above_hull_meV_per_atom": 81, "magnetic_order": "antiferromagnetic", "kind_of_order_is_decided_in_this_method": false}, "notes_on_the_results": {"notes": ["None of the figures below is given as a value, since its spins lie on molecules or small clusters, whose atoms turn together, and the model takes each atom for a spin of its own.", "In this calculation it is an insulator. Its spins are Hg 0.69 and F2 0.29 μB, with what they induce around them. The moment on F1 (0.12 μB) counts as induced, and not as a spin.", "The chief couplings in meV, each with the first atom's number of such neighbours and how their spins lie: Hg–F2 +162.0 (1 at 2.00 Å, parallel), −0.07 (1 at 3.56 Å, parallel), −0.06 (1 at 3.62 Å, opposed), +0.34 (2 at 4.57 Å, half opposed), +0.8 (1 at 4.72 Å, opposed).", "All of one atom's couplings add up to: Hg +165, F2 +163 meV. In such a sum each counts as positive where it favours this order. The model fades them out between 7 and 14 Å, and each sum is of the faded ones, though the chief couplings are given whole. In the model, parallel spins lie 0.22 meV per spin above this order, with the structure held.", "In the model this order is stable against every small turn, so no spiral, canting or other order lies lower.", "In a classical Monte Carlo (UppASD) it is disordered even at a twenty-fifth of the 633 K of mean field, so no ordering temperature or magnons are given. Its couplings of over a twentieth of the strongest join the spins only into small groups. The Curie–Weiss temperature is +450 K for these classical spins.", "With the same couplings, quantum spins that all had one S would have mean-field and Curie–Weiss temperatures (S + 1)/S times as large as these classical ones. But the model's moments differ in size, and if the real spins do too, no such factor holds.", "The remaining notes are on the crystal's structure and ground state.", "The magnetic order is undecided, since the lowest states are too close to rank with confidence.", "The gap depends on the order: in r²SCAN+rVV10 and on the same k-points, another state, with a net moment of 1.0 μB per formula unit, has a gap that is 0.16 eV narrower.", "At its size, the gap in r²SCAN+rVV10 is typically 20 to 40% too narrow, by our tests, and can be under half the real one."]}, "run_times": {"this_property": ["r²SCAN single point (16 atoms, 90 k-points, spin-polarised, light settings): 8 s on 16 vCPUs (Intel Xeon).", "r²SCAN single point with exchange couplings (16 atoms, 160 k-points, spin-polarised): 14 min on 16 vCPUs (Intel Xeon).", "UppASD, classical Heisenberg Monte Carlo temperature scan with the model's ground state and spin waves (4 spins and 488 couplings per cell, supercells of some thousands of spins): 7 s on 16 vCPUs (AMD EPYC).", "Together these used 3.7 vCPU-hours."]}}